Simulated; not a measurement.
{"formula": "Tl2Zn2Si8O19", "space_group": "C2", "property": "orbital make-up of the electronic states", "method": {"name": "r²SCAN, with Löwdin's projections of the states", "program": "our DFT code", "known_error": "In our tests on 61 crystals, our DFT code and VASP agreed within 0.05 eV on a centre and 1 point on a share nine times in ten, but another choice of orbitals often changes a share by 10 to 60% of itself, and typically moves a centre by 0.1 eV, or by 0.3 for an early metal's d and 0.7 for a metal's p."}, "notes": ["Our DFT code projects the states on free atoms' orbitals, made orthogonal by Löwdin's method, and our own script averages over energy, so counts and shares are approximate.", "A shell's centre is the mean energy of the middle 80% of its filled states, over all its element's atoms, and its marks are the means around their 10% and 90% points. Its count includes its share of the bonds, so a formally empty shell has one too.", "What a shell has below the lowest energy that is counted, as in the 2s bands of N, O and F, is left out, so its count can be short.", "In our tests against measurement (in arXiv:1505.05245 and arXiv:2007.11150), r²SCAN put the d states of Zn and Cd 1.6 to 3.2 eV too high.", "Energies are from the valence-band top, and states are counted down to −12 eV, or −17 for Tl 6s and Zn 3d. A shell may have gaps between its marks, so its centre is a mean and needn't be a level. Weight in a distant band can pull a mark far out, and the centre too.", "The shares of the highest filled and the lowest empty state are means over any states that are degenerate with them. Those within 0.3 eV can differ, since a flatter band nearby can outweigh that state.", "The rest of the states lies in shells that aren't named, such as most elements' outer s, or in no orbital, as between the atoms. Most metals' empty p shells aren't projected on, so their neighbours' counts and shares take in part of that weight.", "These states are calculated without spin–orbit coupling, which would split Tl 6p.", "The remaining notes are on the crystal's structure and ground state.", "The gap in r²SCAN is typically 20 to 30% too narrow, by our tests.", "With spin–orbit coupling a gap in r²SCAN is usually too narrow, so it needn't be nearer the real one than the gap without."], "structure": {"cell": {"a": 13.837, "b": 5.104, "c": 12.533, "beta": 107.26}, "sites": [["Tl", "4c", 0.1278, 0, 0.1469], ["Zn", "4c", 0.2015, 0.0215, 0.9105], ["Si", "4c", -0.0004, 0.6664, 0.3323], ["Si", "4c", 0.0726, 0.5176, 0.9229], ["Si", "4c", 0.1266, 0.1761, 0.4292], ["Si", "4c", 0.2019, 0.9319, 0.6578], ["O", "2a", 0, 0.6052, 0], ["O", "4c", 0.0131, 0.64, 0.7999], ["O", "4c", 0.038, 0.3926, 0.3938], ["O", "4c", 0.083, 0.8933, 0.3784], ["O", "4c", 0.0836, 0.2067, 0.9215], ["O", "4c", 0.1052, 0.7412, 0.6458], ["O", "4c", 0.1689, 0.16, 0.5632], ["O", "4c", 0.1811, 0.6676, 0.9676], ["O", "4c", 0.2147, 0.2485, 0.3747], ["O", "4c", 0.246, 0.0454, 0.781]], "relaxed_in": "r²SCAN", "starting_structure": "a guess, made by putting other elements into another crystal's structure, and relaxing or resizing it with learned potentials"}, "values": {"filled_shells": {"Tl 6s": {"electrons_per_atom": 1.9, "centre_eV": -2.31, "lower_mark_eV": -4.9, "upper_mark_eV": -0.1}, "Tl 6p": {"electrons_per_atom": 0.5, "centre_eV": -2.84, "lower_mark_eV": -4.9, "upper_mark_eV": -0.9}, "Zn 3d": {"electrons_per_atom": 9.9, "centre_eV": -3.95, "lower_mark_eV": -5.3, "upper_mark_eV": -1.6}, "Si 3p": {"electrons_per_atom": 0.9, "centre_eV": -5.33, "lower_mark_eV": -7.8, "upper_mark_eV": -2.4}, "O 2p": {"electrons_per_atom": 5.2, "centre_eV": -3.36, "lower_mark_eV": -7.3, "upper_mark_eV": -1.0}}, "shares_within_0.3_eV_of_the_valence_band_top_percent": {"O 2p": 67, "Tl 6s": 24, "Zn 3d": 5, "Si 3p": 1, "Tl 6p": 1, "the rest": 2}, "shares_within_0.3_eV_of_the_conduction_band_bottom_percent": {"Tl 6p": 57, "O 2p": 8, "Si 3p": 4, "Tl 6s": 1, "the rest": 30}, "shares_of_the_highest_filled_state_percent": {"O 2p": 69, "Tl 6s": 22, "Zn 3d": 6, "Si 3p": 1, "the rest": 2}, "shares_of_the_lowest_empty_state_percent": {"Tl 6p": 58, "O 2p": 7, "Si 3p": 3, "Tl 6s": 1, "the rest": 30}}, "ground_state": {"method": "r²SCAN", "program": "our DFT code", "energy_above_hull_meV_per_atom": 4, "magnetic_order": "none"}, "run_times": {"this_property": ["Our DFT code, r²SCAN single point with density of states (31 atoms, 108 k-points, 720-point k-mesh for the density of states): 2.8 min on 16 vCPUs (Intel Xeon)."]}}